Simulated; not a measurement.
{"formula": "Fe2CrBr8", "space_group": "Cm", "property": "altermagnetism and spin splitting", "method": {"name": "r²SCAN+U+rVV10 (U = 2.5 eV on Fe and 1 eV on Cr)", "program": "dft", "known_error": "Its classing of a given order agreed with a second analysis for all 137 antiferromagnets in our tests, so it is as sure as the calculated order and structure."}, "notes": ["The remaining notes are on the crystal's structure and ground state.", "In our tests on five chlorides and bromides, the gap in r²SCAN with a U was up to 1.5 eV too narrow.", "r²SCAN+U+rVV10 can choose the wrong magnetic order, or give one to a crystal that really has none.", "With a U, an order of the d orbitals can distort a crystal far more than it really does."], "structure": {"cell": {"a": 13.525, "b": 7.598, "c": 6.271, "beta": 90.87}, "sites": [["Fe", "2a", 0, 0, 0], ["Fe", "2a", 0.3347, 0, 0.1891], ["Cr", "2a", 0.164, 0, 0.5899], ["Br", "2a", 0.3238, 0, 0.7984], ["Br", "2a", 0.5012, 0, 0.2956], ["Br", "2a", 0.8367, 0, 0.8998], ["Br", "2a", 0.9979, 0, 0.3806], ["Br", "4b", 0.0886, 0.2352, 0.8324], ["Br", "4b", 0.2329, 0.2344, 0.3599]], "relaxed_in": "r²SCAN+U+rVV10 (U = 2.5 eV on Fe and 1 eV on Cr)", "starting_structure": "a calculated one from the Alexandria database"}, "values": {"is_altermagnet": false, "largest_spin_moment_within_a_sphere_μB": 3.84}, "ground_state": {"method": "r²SCAN+U+rVV10", "program": "dft", "energy_above_hull_meV_per_atom": 100, "magnetic_order": "antiferromagnetic"}, "notes_on_the_results": {"notes": ["In the calculated order, spins are opposed in all of the Cr–Fe1 pairs at 3.42 Å and in all of the Cr–Fe2 pairs at 3.44 Å. An element's sites are numbered as they come in the structure. The real crystal's pattern can be another.", "It isn't an altermagnet, since a translation takes one spin's atoms to the other's, which makes the two spins' bands the same at every k-point. None of the orders that were searched is one.", "The remaining notes are on the crystal's structure and ground state.", "The crystal's relaxation began in space group C2/m with 11 atoms in the primitive cell, and didn't keep that symmetry."]}}